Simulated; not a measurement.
{"formula": "GaGeI3", "space_group": "Cmcm", "property": "refractive index and optical absorption", "method": {"name": "r²SCAN+rVV10 by independent particles, moved to HSE06's gap, without excitons, local fields, phonons or spin–orbit coupling", "program": "dft", "known_error": "In our tests on 54 crystals with direct gaps over 1.2 eV, it missed the refractive index measured below the gap by 3% on average, while Abbe numbers were about a quarter too high, and absorption near the edge was often only half the measured."}, "notes": ["If p, d or f levels of I form a band edge, spin–orbit coupling mixes them, which can brighten a weak or forbidden transition, though not one that parity forbids.", "The onsets share the error of HSE06's gap. In our tests on 31 oxides and halides of Zn, Cd, Ga, In, Ge, Sn or Sb, HSE06's gap was nearly always narrower than the measured one, by 0.55 eV on average.", "If this is a halide perovskite, its gap with the coupling is far too narrow: in our tests by 0.5 eV with germanium, and in static cubic cells by 1.1 to 2.1 with tin and 1.5 with lead.", "Coordinates of k are in the reciprocal axes of the conventional cell.", "The remaining notes are on the crystal's structure and ground state.", "The gap of a halide in r²SCAN+rVV10 is typically 25 to 35% too narrow, by our tests."], "caution": "Some of these results are doubtful; see the notes after them.", "values": {"refractive_index_at_long_wavelengths": 2.93, "electronic_permittivity": 8.59, "refractive_index_at_589_nm": 3.4, "refractive_index_at_589_nm_by_polarisation": {"along a": 3.53, "along b": 3.3, "along c": 3.38}, "birefringence_at_long_wavelengths": 0.134, "birefringence_at_589_nm": 0.23, "abbe_number": null, "onset_of_direct_absorption_at_1_per_μm_eV": 2.55, "onset_above_band_gap_eV": 0.39, "onset_of_direct_absorption_at_10_per_μm_eV": 2.7, "direct_absorption_at_589_nm_per_μm": 0, "efficiency_of_an_ideal_solar_cell_0.5_μm_thick_by_direct_absorption_percent": 10.5}, "structure": {"cell": {"a": 4.308, "b": 14.09, "c": 11.082}, "sites": [["Ga", "4c", 0, 0.2539, 0.25], ["Ge", "4a", 0, 0, 0], ["I", "4c", 0, 0.9221, 0.25], ["I", "8f", 0, 0.3605, 0.5606]], "relaxed_in": "r²SCAN+rVV10", "starting_structure": "a guess, made by putting other elements into a known structure and scaling its cell"}, "ground_state": {"method": "r²SCAN+rVV10", "program": "dft", "energy_above_hull_meV_per_atom": 155, "magnetic_order": "none"}, "notes_on_the_results": {"notes": ["Every transition is moved up by 0.40 eV, which makes the least direct gap 2.35 eV, as in HSE06. The band gap in HSE06 is 2.15 eV, and without phonons nothing is absorbed between the two.", "The transition across r²SCAN+rVV10's least direct gap, at the zone-boundary point k = (0, 1, 0), is weak: its Kane energy 2|p|²/m is 0.72 eV, as a mean over polarisations (0.00 along a, 2.2 along b and 0.00 along c). The first transition at that point whose mean Kane energy is 1 eV or more lies 0.17 eV higher.", "The polarisations' onsets lie close together: their spread, from where one reaches 1 per μm to where all do, is 0.07 eV.", "Up to 9 eV, the mean ε₂, smoothed by 0.1 eV, has a peak of 16 at 4.1 eV.", "The mean index rises by 0.6909 from 656 to 486 nm, for an Abbe number of 3.5, which doesn't count, since the crystal absorbs at or near those wavelengths.", "Sunlight (AM1.5G) offers 11.4 mA/cm² above the band gap of 2.15 eV, of which a film 500 nm thick on a mirror, with no reflection at its front, absorbs 6.2 by direct transitions. With only the radiative loss of a perfect absorber with that gap, a film's efficiency would be 10.5%.", "Spin–orbit coupling, which is left out, narrows the least direct gap by 0.22 eV, and may move the onsets by as much.", "The remaining notes are on the crystal's structure and ground state.", "Another structure of this formula, one built by analogy in space group Pnma, lies 7 meV per atom below the crystal."]}, "run_times": {"this_property": ["HSE06 single point with band energies (10 atoms, 24 k-points, bands at 6 k-points): 13 s on 16 vCPUs (AMD EPYC).", "r²SCAN+rVV10 single point with independent-particle optics (10 atoms, 81 k-points, 136 bands, k·p interpolation between the k-points): 39 s on 4 vCPUs (AMD EPYC).", "r²SCAN+rVV10 single point with independent-particle optics (10 atoms, 81 k-points, 1 k-point for the optics, 21 empty bands): 17 s on 4 vCPUs (AMD EPYC).", "Together these used 7.2 vCPU-minutes."]}}